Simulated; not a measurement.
{"formula": "CdZnTe2", "space_group": "R3m", "property": "Seebeck coefficient against doping and temperature", "of": {"carriers": "holes"}, "method": {"name": "Boltzmann equation at a constant relaxation time, on HSE06's bands with spin–orbit coupling, as our own script fitted them to its levels and r²SCAN's", "program": "The DFT code and BoltzTraP2 26.3.1"}, "notes": ["BoltzTraP2 interpolated the bands from 127 k-points that symmetry leaves distinct, and misses further points near the edges by about 1 meV.", "Each mass is that of one parabolic band with as many holes and the same conductivity or Seebeck coefficient.", "The values without an axis are for grains of all orientations side by side.", "While one sign of carrier conducts, the coefficient depends on how the relaxation time changes with energy, and not on its length. The second set of values has scattering in proportion to the density of states, which in doped crystals missed measurements by more, nearly always falling short, and sometimes had the wrong sign.", "Doping only moves the Fermi level in the static crystal's bands, which is crude at 10²¹ per cm³. Phonon drag and polarons are left out, and whether the crystal can be so doped or so heated isn't calculated.", "The remaining notes are on the crystal's structure and ground state.", "The gap in r²SCAN+rVV10 is typically 20 to 30% too narrow, by our tests.", "With spin–orbit coupling a gap in r²SCAN+rVV10 is usually too narrow, so it needn't be nearer the real one than the gap without."], "caution": "Some of these results are doubtful; see the notes after them.", "structure": {"cell": {"a": 4.446, "c": 21.933}, "sites": [["Cd", "3a", 0, 0, 0], ["Zn", "3a", 0, 0, 0.4977], ["Te", "3a", 0, 0, 0.128], ["Te", "3a", 0, 0, 0.6176]], "relaxed_in": "r²SCAN+rVV10", "starting_structure": "a calculated one from the Alexandria database"}, "values": {"net_doping_per_cm3": [1e+18, 1e+19, 1e+20, 1e+21], "seebeck_coefficient_microvolt_per_K": {"300 K": [378, 201, 98, 27], "600 K": [522, 330, 170, 55], "900 K": [600, 404, 223, 81]}, "seebeck_coefficient_with_scattering_by_density_of_states_microvolt_per_K": {"300 K": [288, 112, 40, 11], "600 K": [412, 222, 88, 23], "900 K": [492, 298, 135, 37]}, "seebeck_coefficient_by_axis_microvolt_per_K": {"a": {"300 K": [371, 193, 91, 27], "600 K": [512, 320, 164, 55], "900 K": [592, 397, 218, 80]}, "c": {"300 K": [435, 256, 125, 26], "600 K": [571, 376, 193, 55], "900 K": [628, 431, 238, 83]}}, "conductivity_over_relaxation_time_1e18_per_ohm_m_s": {"300 K": [0.073, 0.65, 4.9, 39], "600 K": [0.055, 0.53, 4.8, 38], "900 K": [0.048, 0.48, 4.5, 37]}, "conductivity_over_relaxation_time_by_axis_1e18_per_ohm_m_s": {"a": {"300 K": [0.097, 0.86, 5.8, 45], "600 K": [0.068, 0.66, 5.6, 43], "900 K": [0.057, 0.57, 5.3, 42]}, "c": {"300 K": [0.024, 0.24, 3.1, 28], "600 K": [0.029, 0.29, 3.2, 28], "900 K": [0.03, 0.3, 3.1, 27]}}, "undoped_seebeck_coefficient_microvolt_per_K": {"900 K": -483}, "undoped_seebeck_coefficient_with_scattering_by_density_of_states_microvolt_per_K": {"900 K": -774}, "undoped_seebeck_coefficient_by_axis_microvolt_per_K": {"a": {"900 K": -455}, "c": {"900 K": -560}}, "undoped_conductivity_over_relaxation_time_1e18_per_ohm_m_s": {"900 K": 0.00063}, "undoped_conductivity_over_relaxation_time_by_axis_1e18_per_ohm_m_s": {"a": {"900 K": 0.00069}, "c": {"900 K": 0.00051}}, "undoped_carriers_of_each_sign_per_cm3": {"900 K": 2600000000000000.0}, "fermi_level_below_the_valence_band_top_eV": {"300 K": [-0.05, 0.02, 0.13, 0.42], "600 K": [-0.17, -0.05, 0.11, 0.41], "900 K": [-0.32, -0.14, 0.06, 0.4]}, "conductivity_mass_in_electron_masses": {"300 K": [0.39, 0.43, 0.58, 0.72], "600 K": [0.51, 0.53, 0.59, 0.74], "900 K": [0.58, 0.59, 0.62, 0.76]}, "seebeck_mass_in_electron_masses": {"300 K": [0.41, 0.45, 0.76, 0.91], "600 K": [0.62, 0.65, 0.8, 0.92], "900 K": [0.76, 0.77, 0.84, 0.94]}, "highest_power_factor_over_relaxation_time_1e10_W_per_m_K2_s": {"300 K": 5.1, "600 K": 16, "900 K": 29}, "doping_at_that_power_factor_per_cm3": {"300 K": 2e+20, "600 K": 3e+20, "900 K": 4e+20}, "seebeck_coefficient_at_that_power_factor_microvolt_per_K": {"300 K": 76, "600 K": 114, "900 K": 133}, "with_a_coefficient_of_at_least_100_microvolt_per_K": {"highest_power_factor_over_relaxation_time_1e10_W_per_m_K2_s": {"300 K": 4.6}, "doping_at_that_power_factor_per_cm3": {"300 K": 9e+19}, "seebeck_coefficient_at_that_power_factor_microvolt_per_K": {"300 K": 101}}, "gap_of_these_bands_eV": 1.38}, "ground_state": {"method": "r²SCAN+rVV10", "program": "dft", "energy_above_hull_meV_per_atom": 21, "magnetic_order": "none"}, "notes_on_the_results": {"notes": ["The bands are r²SCAN's, corrected by a fit to HSE06's own levels at 53 k-points. Near the edges the fit misses a point that is left out of it by about 1 meV, on average.", "The bands have a gap of 1.38 eV, against a gap of 1.01 eV in r²SCAN with spin–orbit coupling.", "Within 0.3 eV of their top, the valence bands have maxima at Γ (one valley) and at Γ (one valley, 0.12 eV lower).", "The undoped values hang on the gap, and the coefficient above all on the assumption that electrons and holes have the same relaxation time. At 900 K they hold only for a perfect crystal, since a real one's defects can outnumber so few carriers. At 300 and 600 K the gap is too wide for the sums to give them.", "The highest power factor is sought among the dopings of 10¹⁷ to 10²¹ per cm³ that give the coefficient the carriers' own sign, and leave the Fermi level within 0.5 eV of the gap. At 300 K its coefficient is under 100 μV/K in size, so the carriers' own conduction of heat would leave a poor thermoelectric.", "The remaining notes are on the crystal's structure and ground state.", "Another structure of this formula, one from the Materials Project in space group I-42d, lies 18 meV per atom below the crystal."], "on_the_method": {"known_error": "In our only tests with gaps over 1 eV in r²SCAN, on three oxides and TiCoSb, whose gaps reach 2.2 eV, it fell short of all 14 measured coefficients, typically by a third."}}, "run_times": {"this_property": ["r²SCAN single point, 2 runs (4 atoms): 6 s (108 k-points) and 7 s (338 k-points) on 4 vCPUs (AMD EPYC).", "r²SCAN single point with band energies, 2 runs (4 atoms, 108 k-points): 4 s (bands at 3 k-points) and 8 s (bands at 68 k-points) on 4 vCPUs (AMD EPYC).", "r²SCAN+SOC single point with band energies, 5 runs (4 atoms, 108 k-points): from 18 s (bands at 8 k-points) to 39 s (bands at 61 k-points) on 4 vCPUs (AMD EPYC), summing to 2.2 min.", "Gaussian-process model of a hybrid's correction to the bands, 3 runs: 1 to 2 s each on 4 vCPUs (Intel Xeon), summing to 4 s.", "HSE06+SOC single point with band energies, 2 runs (4 atoms, 49 k-points, light settings): 65 s (bands at 20 k-points) and 1.7 min (bands at 25 k-points) on 16 vCPUs (AMD EPYC).", "BoltzTraP2, band interpolation and Boltzmann transport (4 atoms, 12 bands, 127 irreducible k-points): 14 s on 4 vCPUs (Intel Xeon).", "BoltzTraP2, band interpolation and search for valleys (4 atoms, 12 bands, 127 irreducible k-points): 13 s on 4 vCPUs (Intel Xeon).", "Together these used 57 vCPU-minutes."]}}